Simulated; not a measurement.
{"formula": "Cu3NbS4", "space_group": "P-43m", "property": "point defect", "of": {"defect": "S vacancy"}, "method": {"name": "r²SCAN supercell at one k-point, searched from several starting structures in PBEsol, corrected for its size, and set against HSE06's band edges", "program": "VASP 6.6.1, with our DFT code for the band edges and the permittivity, and pydefect 0.10.1 for the correction", "known_error": "Seven anion vacancies' levels were 0.6 eV from measured ones on average; formation energies were 0.5 eV off for Schottky and Frenkel pairs, nearly all in halides, and a like calculation of neutral oxygen vacancies was 0.8 eV off."}, "notes": ["Charges from +2 to −2 were calculated, in a supercell of 48 atoms whose images lie 9.5 Å apart. There, at one mean-value k-point, away from Γ, VASP relaxed eleven defect structures with PBEsol, and then, with r²SCAN, the best at each charge that the defect held. A relaxation stops, often at its first step in the second functional, once it is predicted to gain under 4 meV more in the first or 8 meV in the second, and that gain is counted. One that runs out of steps may have up to 50 meV left. The size correction (after Kumagai and Oba) uses a static permittivity of 6.4.", "The remaining notes are on the crystal's structure and ground state.", "r²SCAN puts Cu's and Ag's filled d levels too high, so such a compound's gap is typically 0.6 to 1.1 eV too narrow, and can close."], "caution": "Some of these results are doubtful; see the notes after them.", "values": {"host_band_gap_eV": 2.63, "stable_charges": [1, 0, -1], "further_charges_may_be_stable": true, "transition_levels": [{"charges": "+1/0", "above_valence_band_eV": 1.27, "below_conduction_band_eV": 1.36}, {"charges": "0/-1", "above_valence_band_eV": 2.33, "below_conduction_band_eV": 0.29}], "formation_energy_with_fermi_level_at_valence_band_top_eV": {"+1": 1.92, "0": 3.19, "-1": 5.53, "-2": 8.53}, "formation_energy_with_fermi_level_in_mid_gap_eV": 3.19, "growth_for_these_energies": {"favours_the_defect": "most", "chemical_potentials_from_elements_at_0_K_eV": {"S": -0.85}, "in_equilibrium_with": ["elemental Cu", "solid Cu₂Nb₃S₆ from our own calculations"]}, "opposite_growth": {"chemical_potentials_from_elements_at_0_K_eV": {"S": 0.0}, "in_equilibrium_with": ["elemental S"], "adds_to_formation_energy_eV": 0.85}, "unpaired_electrons": {"+1": 1, "0": 0, "-1": 1}, "capture_of_a_carrier": {"charge_before": 1, "captures": "electron", "zero_phonon_line_eV": 1.36, "relaxation_energy_eV": 0.35, "mean_phonon_energy_meV": 14, "huang_rhys_factor": null, "classical_barrier_to_nonradiative_capture_eV": null, "emission_peak_if_radiative_eV": 1.01, "emission_width_at_300_K_eV": 0.32}}, "structure": {"cell": {"a": 5.485}, "sites": [["Cu", "3c", 0, 0.5, 0.5], ["Nb", "1b", 0.5, 0.5, 0.5], ["S", "4e", 0.2568, 0.2568, 0.2568]], "relaxed_in": "r²SCAN", "starting_structure": "a measured one from the Crystallography Open Database"}, "ground_state": {"method": "r²SCAN", "program": "our DFT code", "energy_above_hull_meV_per_atom": 0, "magnetic_order": "none"}, "notes_on_the_results": {"notes": ["Aligned by the mean electrostatic potential, HSE06's valence-band top lies 0.63 eV below r²SCAN's, and its conduction-band bottom 0.17 eV above r²SCAN's, whose gap is 1.83 eV with the supercell's settings. Unless it is said below, a deep level stays put while those edges move, so its depth changes by that edge's shift.", "At a charge of +1, with one unpaired electron and 84% of the atoms' spin on one Nb, its nearest Nb (at first 2.31 Å away) moves by under 0.05 Å on average, and its 3 nearest Cu (at first 2.35 Å away) move about 0.5 Å outwards. At a charge of 0, its nearest Nb (at first 2.31 Å away) moves about 0.1 Å outwards, and its 3 nearest Cu (at first 2.35 Å away) move about 0.05 Å outwards. At a charge of −1, with one unpaired electron and 61% of the atoms' spin on one Nb, its nearest Nb (at first 2.31 Å away) moves about 0.05 Å outwards, and its 3 nearest Cu (at first 2.35 Å away) move by up to 0.2 Å outwards and 0.3 Å inwards.", "At a charge of +1 the defect can capture an electron from the conduction-band bottom, which frees 1.36 eV. The atoms then move, by 6.8 amu^½ Å in mass-weighted distance, and give 0.35 eV to phonons, so the emission peaks at 1.01 eV. By the forces that set off that motion, the phonons' mean energy is 14 meV. That makes the band 0.16 eV wide at half its height in the cold, and 0.32 eV at 300 K. The classical barrier to capture and the Huang–Rhys factor are too sensitive to the small forces that were left on the initial structure to be given. Any error in HSE06's gap passes into these energies. Stiff modes rule the phonons' mean energy, so a Huang–Rhys factor made from it would be a lower bound. In our tests in GaN, this method's emission peaks were 0.15 to 0.9 eV too low.", "This method gives each carrier all of its band edge's move from r²SCAN to HSE06, or none of it, though a carrier may really take a part. Carriers that several atoms near the defect share are given none, which may leave the calculated state too low at a charge of +2. So the energy at a charge of +2 turns on that, and isn't settled.", "These numbers aren't settled, and are only for information. With the Fermi level at the valence-band top, the formation energy came out at 2.03 eV at a charge of +2.", "HSE06 often makes so wide a gap too narrow, by a few tenths of an eV or, in the widest, by over 2 eV, so levels may lie further from one edge or both than is given, and one just inside the true gap may be missed. The edges' error also passes into the formation energies of charged states, and of those with a shallow or localised carrier."]}, "run_times": {"this_property": ["Our DFT code, r²SCAN single point (8 atoms, 54 k-points): 7 s on 4 vCPUs (AMD EPYC).", "Our DFT code, HSE06 single point with band energies (8 atoms, 54 k-points, bands at 5 k-points): 41 s on 16 vCPUs (AMD EPYC).", "Our DFT code, r²SCAN single point with band energies (8 atoms, 108 k-points, bands at 4 k-points): 8 s on 4 vCPUs (AMD EPYC).", "Our DFT code, r²SCAN DFPT Γ-point phonons, permittivity and Born charges with their ground state (8 atoms, 5×5×5 k-mesh, further k-points of its own for the field's response): 19 s on 16 vCPUs (AMD EPYC).", "pydefect, finite-size charge corrections, 14 runs: 2 to 3 s each on 4 vCPUs, summing to 31 s.", "Its runs, timed or not, include those on the perfect crystal, and any on an element, but not those behind its hull of competing phases."]}}